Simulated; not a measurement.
{"property": "binding of a point defect to a dislocation", "host": "AlSb", "host_structure": "zinc-blende", "dislocation": "90° Shockley partial", "burgers_vector": "1/6⟨112⟩, 2.52 Å long", "line": "⟨110⟩", "glide_plane": "{111}", "core": "Sb core", "form": "glide set, with the double-period reconstruction", "defect": "Te in place of Sb", "series": ["Substitutes for Sb, and its vacancy, at the 90° Shockley partial (Sb core; double period) in AlSb, by defect", "Te in place of Sb at the dislocations of AlSb, by dislocation"], "definition": "The defect's energy in the perfect crystal less that at its best place found at the core, each over the same cell without it, so that a positive value means attraction. The defect is defined by the atoms added and removed, and may take any shape. The main value has the Fermi level 40% of the way up each method's own gap, which is about as near to the middle as the clean cores stay neutral in both r²SCAN and HSE06, and on each side the charge that HSE06 makes stable there, among those found. The cores' own bands keep their filling.", "cell": "A periodic cell of 576 atoms, 17.5 Å long along the line, has two straight dislocations of opposite sign, joined by a ribbon of intrinsic stacking fault. Each lies 21 Å from the nearest other, and the cell was strained to cancel its mean stress, except along the line. The two cores are chemically unlike, and can carry opposite charges, which shifts each one's electrostatic potential. One dislocation takes the defect.", "method": "Plane-wave PAW DFT in our DFT code, at 0 K, with no vibrations or spin–orbit coupling. Every run has a cutoff of 330 eV (the middle of its fade, and below the program's default for many elements), with our DFT code's larger frozen core for Sb, and Gaussian smearing of 0.01 eV. r²SCAN relaxed the structures, at its own lattice. The values in HSE06 and a dielectric-dependent r²SCAN hybrid (9.7% exact exchange, which is 1/ε∞ in r²SCAN) are single points on those. Each supercell's energy follows our DFT code's search for lower electronic states, magnetic ones included. The reference is a perfect supercell of 576 atoms with the same length along the line. Forces are under 0.02 eV/Å, at the k-point (¼, ¼, ¼). Charged cells have Kumagai and Oba's correction, with r²SCAN's static permittivity (a mean of 11.6), and the two cells are aligned by the potential at the atoms farthest from the cores. A charge counts only where our own test finds its carriers bound to the defect, and not spread through the cell or along a core. A carrier that only a hybrid's own relaxation would trap is missed.", "search": "At the core the learned potential PET-MAD made 64 relaxations, from unlike sites and from random leaps. At each charge of the main search another learned potential relaxed 44 starts. DFT relaxed 58 structures: the lowest of those and some sites picked for their strain or bonding, and at other charges its own lowest and some with a bond opened, and some for their likeness to the crystal's best, and some in or beside the form in which the clean core traps a pair of carriers, and some from forms that were found for like defects or in other cells. The perfect crystal was searched likewise, with 3 in DFT.", "known_errors": "This kind of calculation missed its small check against measurements. In Si, r²SCAN binds neutral O 44% and neutral B 90% more strongly than measured, and neutral Au 53% more weakly, though measurements average over sites. A weaker check of sites, mostly against images of nitride alloys, passed with 9 of 10: in eight cases in GaN, AlN and diamond (four from one experiment) r²SCAN puts the solute on the observed side of the core, as its size alone would, and in GaN it picks the dislocation that gathers more Al, but not the one that gathers more Mg. Binding energies in other hosts, and the charge levels, are unchecked. In 15 repeats, a cell with 1.8 times the atoms changed r²SCAN's binding by 0.025 eV (3%) on average, and by up to 0.08 eV (20%) for a charged dopant in GaAs. In 5, a longer line changed it by 0.016 eV (1%) on average. In 29 random cases, two searches from different seeds, one twice as wide and neither with exchanges of atoms, gave main values within 0.05 eV in 25. For a vacancy and an interstitial in SiC they differed by 0.6 and 0.7 eV (19 and 66%). In 6 cases the energy at some charge differed by over 0.1 eV, so the other charges and the levels are less sure. On 67 bindings in 14 semiconductors, r²SCAN in VASP differed by 0.024 eV (2%) on average, and at most by 0.18 eV (43%), for Cu in InP. That leaves out five in which VASP ended in another spin state, and those in which it gave no value. In 58 tests of r²SCAN, PBEsol and RPBE on small cells, these settings gave forces within 0.5% of those at 600 eV with the default cores.", "doubts": ["A charged defect's binding here includes the electrostatic potential of a charged line, which depends on the distance to the other core, and in a real crystal on its screening.", "Some of these results are doubtful; see the notes after them."], "charge": {"at_the_core": -1, "in_the_perfect_crystal": 1}, "binding_energy_eV": {"r²SCAN": 0.87, "HSE06": 0.66, "dielectric-dependent r²SCAN hybrid": 0.78}, "by_charge": {"+1": {"r²SCAN at the core": "4 Al at 2.68–2.75 Å, 0.0 μB", "r²SCAN in the perfect crystal": "4 Al at 2.77 Å, 0.0 μB", "binding_eV": {"r²SCAN": -0.11, "HSE06": -0.11}}, "0": {"r²SCAN at the core": "4 Al at 2.70–2.75 Å, 1.0 μB, and metastable, as freeing carriers to a band gains 0.26 eV", "r²SCAN in the perfect crystal": "leaves electrons in a band"}, "−1": {"r²SCAN at the core": "3 Al at 2.65–2.72 Å, 0.0 μB", "r²SCAN in the perfect crystal": "leaves electrons in a band"}, "−2": {"r²SCAN at the core": "3 Al at 2.65–2.69 Å, 1.0 μB", "r²SCAN in the perfect crystal": "not calculated"}, "−3": {"r²SCAN at the core": "3 Al at 2.66–2.69 Å, 0.0 μB", "r²SCAN in the perfect crystal": "not calculated"}}, "charge_levels": {"about": "Transitions between the charges that count, in eV above the perfect crystal's valence edge, so with no shallow, hydrogen-like ones. HSE06 has only the charges that r²SCAN makes stable, or nearly so, in or near its gap, at the core or in the crystal. The core's are given only within the window in which the clean core stays neutral, as judged by the clean array's bands and by opening a bond to trap two carriers. Here it's narrowed by a deeper trap, which separate runs found by relaxing a guest's charged form without the guest.", "r²SCAN": {"crystal's_gap": 1.52, "in_the_perfect_crystal": "none found", "window": [0.31, 0.63], "at_the_core": {"−1/−3": 0.6}, "binding_eV_with_the_Fermi_level_at_the_window's_ends": [0.28]}, "HSE06": {"crystal's_gap": 1.79, "in_the_perfect_crystal": "none found", "window": [0.31, 0.85], "at_the_core": {"−1/−3": 0.81}, "binding_eV_with_the_Fermi_level_at_the_window's_ends": [-0.11]}}, "by_place": {"about": "r²SCAN's binding at each unlike place that it relaxed, with the charge +1 there and in the perfect crystal. It leaves out 6 where the defect didn't hold that charge or the other dislocation changed, which may be lower.", "columns": ["x from the core's middle (Å)", "y", "the clean site's volume (% over the crystal's)", "nearest atoms", "binding (eV)"], "rows": [[-9.9, 10.2, 0.1, "4 Al at 2.77–2.78 Å", -0.01, "between the dislocations"], [-2.3, -4.3, -5.6, "4 Al at 2.68–2.75 Å", -0.11], [1.4, -4.2, -5.0, "4 Al at 2.69–2.75 Å", -0.16], [1.4, -4.3, -4.4, "4 Al at 2.70–2.80 Å", -0.17], [4.2, 3.1, 3.5, "4 Al at 2.77–2.84 Å", -0.26], [-3.7, 3.1, 3.5, "4 Al at 2.77–2.88 Å", -0.27]]}, "structures_in_r²SCAN": {"about": "Of the main states. Atoms are given in Å from the guest, with z along the line, and at the core y normal to {111}. The crystal's nearest neighbours are 2.68 Å apart. A Löwdin charge depends on its basis, and suits only a comparison of the two places.", "clean_core": {"period_ang": 8.74, "in_8.74_ang_of_line": {"rings_of_3_4_5_or_7_atoms": {"5": 4, "7": 8}, "atoms_without_their_four_usual_neighbours": {"Sb bonded to 3 Al and 1 Sb": 4}}, "shortest_and_longest_bonds_ang": {"Al–Sb": [2.61, 2.79], "Sb–Sb": [2.9, 2.9]}, "least_and_greatest_bond_angle_deg": [95, 133]}, "at_the_core": {"ang_from_the_core's_middle": 0.9, "side": "the extra half-plane's (compressed)", "clean_site's_Voronoi_volume_percent_over_the_crystal's": 4.7, "clean_site's_neighbours": {"Al": 3, "Sb": 1}, "electron's_potential_energy_at_the_clean_site_over_the_far_atoms'_eV": -0.8, "nearest_atoms": "3 Al at 2.65–2.72 Å", "ang_off_its_site": 0.72, "host_atoms_that_moved_over_0.3_bonds": 4, "Lowdin_charge_e": 0.02, "moment_added_to_the_cell_muB": 0.0, "charge_correction_eV": 0.06, "atoms": ["Te 0.00 0.00 0.00", "Al -1.22 1.00 -2.13", "Al -0.31 -2.65 -0.03", "Al -1.17 0.95 2.26", "Sb 2.85 0.06 2.05", "Sb -0.48 3.57 2.13", "Sb -3.70 0.09 2.02", "Sb 0.86 -3.51 2.19", "Sb 0.95 -3.50 -2.21", "Sb 0.03 0.07 -4.25", "Al 4.18 0.92 -0.11", "Sb -0.59 3.63 -2.19", "Sb -3.72 0.11 -2.30", "Sb -2.80 -3.51 -0.09", "Al 3.33 -2.53 2.11", "Sb 3.97 -0.09 -2.70"]}, "in_the_perfect_crystal": {"nearest_atoms": "4 Al at 2.77 Å", "ang_off_its_site": 0.0, "host_atoms_that_moved_over_0.3_bonds": 0, "Lowdin_charge_e": 0.12, "moment_added_to_the_cell_muB": 0.0, "charge_correction_eV": 0.06, "atoms": ["Te 0.00 0.00 0.00", "Al 2.61 0.92 0.00", "Al -1.31 0.92 -2.26", "Al 0.00 -2.77 0.00", "Al -1.31 0.92 2.26", "Sb -3.80 -0.01 2.17", "Sb -1.25 3.58 2.17", "Sb -3.80 -0.01 -2.18", "Sb 1.27 -3.56 2.20", "Sb -1.25 3.58 -2.18", "Sb 3.78 -0.01 2.20", "Sb -2.54 -3.56 0.00", "Sb 0.02 -0.01 4.38", "Sb 1.27 -3.56 -2.20", "Sb 2.52 3.58 0.00", "Sb 3.78 -0.01 -2.20", "Sb 0.01 -0.01 -4.38"]}}, "notes_on_the_results": {"doubts": ["Atoms over two bonds from the defect moved by up to 1.4 Å, so the core has shifted or been rebuilt, and the value holds for one defect in each 17 Å of line."]}, "run_times": ["r²SCAN relaxation of the host alone in the dipole's cell, with a search for lower electronic states, in our DFT code (576 atoms): 659 s on 32 vCPUs (AMD EPYC).", "a search of a defect's sites and shapes, with the learned potential PET-MAD, 2 runs (576 atoms): 159 to 167 s each on 16 vCPUs (AMD EPYC, Intel Xeon).", "r²SCAN relaxation of the defect in the dipole's cell, with a search for lower electronic states, in our DFT code, 58 runs (576 atoms): 38 to 235 s each on one H100.", "relaxations with a learned potential, and not DFT, 8 runs (576 atoms): 3 to 13 s each on one shared H100.", "r²SCAN relaxation of the host after the guest has left, in the dipole's cell, with a search for lower electronic states, in our DFT code, 6 runs (576 atoms): 49 to 147 s each on one H100.", "HSE06 single point of the defect in the dipole's cell, with a search for lower electronic states, in our DFT code, 4 runs (576 atoms): 73 to 82 s each on one H100.", "HSE06 single point of the host alone in the dipole's cell, with a search for lower electronic states, in our DFT code (576 atoms): 63 s on one H100.", "r²SCAN relaxation of carriers that the clean core traps, in the dipole's cell, with a search for lower electronic states, in our DFT code, 2 runs (576 atoms): 58 to 95 s each on one H100.", "HSE06 single point of carriers that the clean core traps, in the dipole's cell, with a search for lower electronic states, in our DFT code (576 atoms): 68 s on one H100.", "dielectric-dependent r²SCAN hybrid single point of the defect in the dipole's cell, with a search for lower electronic states, in our DFT code (576 atoms): 111 s on one H100.", "dielectric-dependent r²SCAN hybrid single point of the host alone in the dipole's cell, with a search for lower electronic states, in our DFT code (576 atoms): 90 s on one H100.", "r²SCAN relaxation of the host alone in the perfect supercell, with a search for lower electronic states, in our DFT code (576 atoms): 31 s on one H100.", "r²SCAN relaxation of the defect in the perfect supercell, with a search for lower electronic states, in our DFT code, 3 runs (576 atoms): 39 to 80 s each on one H100.", "HSE06 single point of the defect in the perfect supercell, with a search for lower electronic states, in our DFT code (576 atoms): 74 s on one H100.", "HSE06 single point of the host alone in the perfect supercell, with a search for lower electronic states, in our DFT code (576 atoms): 67 s on one H100.", "dielectric-dependent r²SCAN hybrid single point of the defect in the perfect supercell, with a search for lower electronic states, in our DFT code (576 atoms): 103 s on one H100.", "dielectric-dependent r²SCAN hybrid single point of the host alone in the perfect supercell, with a search for lower electronic states, in our DFT code (576 atoms): 93 s on one H100."]}